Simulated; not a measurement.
{"defect": "interstitial Zn", "place": "2.9 Å into the amorphous HfO₂ from interface 2, amorphous In₃GaZn₂O₈ over amorphous HfO₂", "stack": "amorphous HfO₂ on amorphous In₃GaZn₂O₈", "series": ["interstitial Zn in a stack of amorphous HfO₂ on amorphous In₃GaZn₂O₈, by its depth at interface 2, amorphous In₃GaZn₂O₈ over amorphous HfO₂"], "model": "The clean cell has 260 atoms and is 11.0 × 11.0 Å in the plane. It repeats 14 Å of amorphous In₃GaZn₂O₈ and 12 Å of amorphous HfO₂, with no vacuum. The periodic stack has 14 Å of amorphous In₃GaZn₂O₈ and 12 Å of amorphous HfO₂, with two abrupt interfaces and no hydrogen. Both glasses were melted and quenched together, with walls to keep their cations from mixing, on the learned potential NEP89, and then annealed on the learned potential PET-MAD, while a restraint kept the layers from polarising along the normal. This one was chosen from 8 that r²SCAN relaxed, by their energies, gaps, built-in fields and odd coordinations. It was quenched as InGaZnO₄, and In then replaced half of the Ga, evenly in depth and on the sites with more neighbours. r²SCAN aged it by keeping whichever of 812 local disturbances lowered it, and relaxed its atoms and its period at a fixed area. The glass rearranged on that replacement, with atoms moving by up to 2.3 Å, so a site may have other neighbours than in the InGaZnO₄ stack. The disorder of so small a cell leaves a built-in field of about 0.4 V/nm in the amorphous In₃GaZn₂O₈, in r²SCAN. It is one model of many possible local structures.", "method": "Plane-wave PAW DFT in our DFT code, with waves that fade out about a cutoff of 510 eV and end at 561, the one k-point (¼, ¼, ¼) and 0.01 eV of Gaussian smearing. The meta-GGA r²SCAN and the screened hybrid HSE06 each relaxed all the atoms, at a fixed lattice. The learned potential PET-MAD, which knows no charge, relaxed 116 starts near this site and proposed 26 forms. Rough neutral single points, and then the relaxed states' orbitals, suggested which charges could be stable with the Fermi level between about -0.2 and 3.9 eV on HSE06's scale below. No charge past ±4 was tried, nor past ±2 in a cell that differs from the clean one only by an O atom or an added H. r²SCAN relaxed the likeliest forms, and some that were built by rule, with the charge +2, +1 or 0. In each charge that it held, it also relaxed any new form among the lowest two that another learned potential found from those forms and 32 or more distortions. That search had two rounds, whose starts and forms are counted together, repeats included. The second had more and other distortions, and handed up to twice as many forms to r²SCAN. HSE06 relaxed the lowest of them and further starts, with the charge +2 or +1. Each charge's lowest state was then solved again, in every functional, with a free spin and a search for lower electronic states. A charge counts only if it stays at the defect. Its periodic images are removed by this study's own solution of Komsa and Pasquarello's model, with a Gaussian charge and a fitted dipole between layers of calculated permittivity, lined up at the far atoms. As a check, HSE06 relaxed each state again in a cell of twice the area, without that search. A layer's band edges are calculated apart, in the same functional on a k-mesh, and lined up by the potential at its inner atoms. They are the bulk material's, and lack a thin layer's confinement, though a monolayer's are those of the lone sheet. A crystal's have r²SCAN's shift from spin–orbit coupling, which nothing else has, and a glass's lie in the tails of its bands. No energy has vibrations or temperature.", "known_errors": "Against 10 measured levels of dangling bonds at Si and SiC under SiO₂, HSE06 was 0.58 eV off on average (28% of the gap). That failed our check, as it did no better between like cases than predicting no change. On Si its +1/0 levels were on average 0.31 eV too low (28%), and its 0/−1 levels 0.13 eV too high (12%). On SiC those of a C adatom over a second-layer C, which may not be the measured centre, were 2.01 eV too high (62%). Against 46 measured levels of main-group defects in bulk crystals, placed in the middle of such stacks' channels, HSE06 gave a value for 43, and was 0.13 eV off on average (7% of the gap). That missed our marks, but beat predicting no change between like cases. Against 24 measured levels of transition metals placed likewise, HSE06 was 0.18 eV off on average (13% of the gap). That passed our check. Against 9 measured levels in insulators, which are less surely assigned, HSE06 gave a value for 7, and was 0.54 eV off on average (8% of the insulator's calculated gap), mostly too low. That missed our marks, but beat predicting no change between like cases. Against 36 measured valence offsets at insulators, HSE06 was 0.73 eV off on average (36% of their size), mostly too low. That missed our marks, but beat predicting no change between like cases. HSE06's isotropic hyperfine couplings were a median of 22% from 9 measured ones. That missed our marks, but beat predicting no change between like cases. A 4×4 k-mesh moved r²SCAN's formation energies of seven defects by up to 0.03 eV (about 1%) in a stack on Si that is 12 Å wide, and a Si vacancy's by 0.18 eV (about 5%) in one of 11 Å. The search for forms had one round unless the method says two, and it can miss a lower one, above all in a glass. After one round, a harder search put some charge over 0.1 eV lower in r²SCAN in 18 of 70 random defects, by 0.55 eV on average (19% of those formation energies) and up to 1.3. After two, a third round did so in 8 of 50 others, by 0.47 eV on average (23% of those formation energies) and up to 1.0. A state with fewer than two unpaired electrons had our DFT code's light search for lower electronic states, and its standard one lowered none of 180 such states. In 139 defects, VASP's r²SCAN levels on the same structures differed by 0.02 eV on average (0.8% of the first layer's HSE06 gap).", "notes": ["None of the other charges that were tried gave HSE06 a deep level in that range. This cell can't show a shallow level.", "The defect may have further levels in its own layer's wider gap, since a charge whose orbital lies in the bands of amorphous In₃GaZn₂O₈ can't be kept on it here.", "In HSE06 the valence band of amorphous HfO₂ reaches into the gap of amorphous In₃GaZn₂O₈, to 0.07 eV, so a level or a Fermi level under that lies in that band."], "conventions": "Edges, levels and orbitals count from each functional's own valence edge of amorphous In₃GaZn₂O₈, where that layer comes nearest to the defect. A formation energy has the Fermi level there, and exchanges atoms with hcp Zn. A solid element has its r²SCAN structure, a dense k-mesh, and no spin unless it's Cr, Mn, Fe, Co or Ni. A hybrid's energy for a metal is a doubtful zero, as the program often warned there of an unstable state, and its search lowered Co and Ni by 0.1 to 0.3 eV an atom. Atoms keep their numbers in the clean stack. The near atoms' places count from the defect's centre, with z across the layers. Each is at its periodic image nearest that, so a bond may cross the cell's edge. An IAO charge is an atom's charge in our DFT code's intrinsic atomic orbitals.", "band_edges_eV": {"HSE06": {"amorphous In₃GaZn₂O₈": {"valence": 0.0, "conduction": 2.26}, "amorphous HfO₂": {"valence": 0.07, "conduction": 5.62}}, "HISS": {"amorphous In₃GaZn₂O₈": {"valence": 0.0, "conduction": 3.19}, "amorphous HfO₂": {"valence": 0.06, "conduction": 6.42}}, "TASK": {"amorphous In₃GaZn₂O₈": {"valence": 0.0, "conduction": 2.07}, "amorphous HfO₂": {"valence": -0.11, "conduction": 5.2}}, "r²SCAN": {"amorphous In₃GaZn₂O₈": {"valence": 0.0, "conduction": 1.18}, "amorphous HfO₂": {"valence": -0.04, "conduction": 4.41}}}, "lowest held charges as the Fermi level rises through the gap of amorphous In₃GaZn₂O₈": {"HSE06": ["+2"], "HISS": ["+2"], "TASK": ["+2"], "r²SCAN": ["+2"]}, "charge_states": [{"charge": "+2", "formation_energy_eV": {"HSE06": -5.23, "HISS": -6.46, "r²SCAN": -3.64}, "in_HSE06": {"net_spin_moment_mu_B": 0, "atoms": [{"atom": "Zn261", "bonds_angstrom": {"O126": 1.944, "O247": 1.968, "O216": 2.025, "O204": 2.064, "O94": 2.213}, "iao_charge": 1.52}, {"atom": "O126", "bonds_angstrom": {"Zn261": 1.944, "Hf176": 2.026, "Hf141": 2.1}, "bond_angles_degrees": [88.5, 95.2, 123.6], "iao_charge": -0.92, "iao_charge_in_the_clean_stack": -0.78}, {"atom": "Hf166", "bonds_angstrom": {"O92": 1.948, "O194": 2.056, "O202": 2.07, "O219": 2.096, "O87": 2.159, "O247": 2.195}, "iao_charge": 1.52, "iao_charge_in_the_clean_stack": 1.55}, {"atom": "Hf141", "bonds_angstrom": {"O67": 2.052, "O189": 2.054, "O126": 2.1, "O94": 2.103, "O135": 2.112, "O184": 2.114}, "iao_charge": 1.48, "iao_charge_in_the_clean_stack": 1.53}, {"atom": "O208", "bonds_angstrom": {"Hf175": 2.044, "Hf176": 2.159, "Hf169": 2.265}, "bond_angles_degrees": [107.1, 123.1, 123.5], "iao_charge": -0.81, "iao_charge_in_the_clean_stack": -0.84}, {"atom": "Hf159", "bonds_angstrom": {"O131": 2.018, "O198": 2.09, "O64": 2.106, "O129": 2.113, "O140": 2.175, "O217": 2.251}, "iao_charge": 1.57, "iao_charge_in_the_clean_stack": 1.59}, {"atom": "O199", "bonds_angstrom": {"Hf180": 2.064, "Hf175": 2.121, "Hf142": 2.388}, "bond_angles_degrees": [98.8, 124.2, 126.6], "iao_charge": -0.82, "iao_charge_in_the_clean_stack": -0.78}, {"atom": "O184", "bonds_angstrom": {"Hf145": 2.013, "Hf153": 2.082, "Hf141": 2.114}, "bond_angles_degrees": [101.3, 113.1, 145.0], "iao_charge": -0.75, "iao_charge_in_the_clean_stack": -0.79}], "new_bonds_angstrom": {"O87–Hf166": 2.16, "O92–Hf180": 2.24, "O94–Zn261": 2.21, "O126–Zn261": 1.94, "Hf142–O199": 2.39, "Hf166–O194": 2.06, "O204–Zn261": 2.06, "O216–Zn261": 2.03, "O247–Zn261": 1.97}, "broken_bonds_angstrom": {"O126–Hf166": 3.63, "Hf141–O208": 2.95, "Hf159–O199": 3.7, "Hf166–O184": 3.57}, "largest_move_of_a_host_atom_angstrom": {"within 5 Å": 1.36, "beyond": 1.14}, "included_correction_for_periodic_images_eV": 0.11, "near_atoms_angstrom": {"Zn261": [0.0, 0.0, 0.0], "O126": [0.11, 1.4, -1.34], "O247": [0.06, -1.82, -0.73], "O216": [-2.02, -0.01, -0.11], "O204": [1.46, -0.42, 1.4], "O94": [-0.44, 1.78, 1.24], "Zn53": [0.37, 0.66, 2.68], "Hf141": [1.11, 2.59, 0.07], "Hf176": [-1.89, 1.5, -1.67], "Hf162": [1.3, -2.46, 0.98], "O99": [-1.08, -0.88, 2.62], "O184": [2.67, 1.35, -0.65], "Hf156": [-2.2, -1.93, -1.14], "Hf148": [-2.58, 0.22, 1.86], "O219": [2.79, -1.66, -0.37], "Hf166": [1.72, -1.74, -2.17], "O254": [-2.02, -0.39, -2.63], "Hf145": [3.44, 0.15, 0.77], "O67": [2.18, 2.15, 1.76], "O202": [2.37, 0.09, -2.89], "O208": [-1.7, 3.29, -0.48], "O92": [0.41, -2.0, -3.58], "Hf169": [-1.81, 3.31, 1.78], "O135": [1.83, 3.56, -1.67], "Hf153": [2.92, 2.08, -2.58], "O189": [0.9, 4.59, 0.49], "O87": [1.46, -3.87, -2.35], "O131": [-2.69, 2.56, -3.17], "O194": [3.55, -2.25, -2.97], "Hf180": [-0.22, -4.14, -3.62], "Hf175": [-2.33, 5.13, -1.12], "Hf142": [1.69, 5.49, -1.18], "O199": [-0.5, 5.44, -2.15], "O198": [-1.07, 3.25, -5.34], "Hf159": [-2.87, 3.99, -4.58], "O217": [-3.4, 5.5, -3.0], "O140": [-4.93, 3.61, -3.98], "O64": [-1.74, -5.28, -4.98], "O129": [-3.85, 3.72, -6.43]}}, "change of HSE06's formation energy in a cell of twice the area, eV": -0.1, "higher_forms_without_the_electronic_search": {"r²SCAN": [{"eV_higher": 1.55, "net_spin_moment_mu_B": 0, "new_bonds_angstrom": {"In27–O240": 2.21, "In35–O230": 2.21, "Zn53–O67": 2.1, "O61–Hf162": 2.12, "O99–Zn261": 1.95, "O100–Hf162": 2.37, "Hf151–O207": 2.18, "Hf162–O225": 2.26, "O204–Zn261": 2.15, "O247–Zn261": 1.96, "O256–Zn261": 2.03}, "broken_bonds_angstrom": {"In27–O207": 3.89, "In32–O230": 3.1, "Zn53–O99": 2.61, "Hf155–O238": 3.88, "Hf162–O247": 3.48, "Hf162–O256": 3.54}}]}}], "charges_tried_and_not_held": {"HSE06": {"+1": "an electron lay in the stack's own empty states, wholly or in part"}, "r²SCAN": {"+1": "an electron lay in the stack's own empty states, wholly or in part", "0": "an electron lay in the stack's own empty states, wholly or in part"}}, "agreement_of_the_functionals": {"formation_energies_of_one_sign": "1 of 1"}, "run_times": ["r²SCAN relaxation in our DFT code, 10 runs (260 to 261 atoms): 135 to 490 s each on 16 vCPUs (AMD EPYC, Intel Xeon).", "search of the defect's forms with the learned potential PET-MAD, 2 runs (261 atoms): 528 to 756 s each on 16 vCPUs (AMD EPYC).", "r²SCAN single point with a search for lower states in our DFT code, 2 runs (260 to 261 atoms): 197 to 209 s each on 32 vCPUs (AMD EPYC).", "r²SCAN rough single points on the proposed forms in our DFT code, 6 runs (261 atoms): 57 to 248 s each on 16 vCPUs (AMD EPYC, Intel Xeon).", "relaxations with a learned potential, and not DFT, 2 runs (261 atoms): 11 to 13 s each on one shared H100.", "HSE06 relaxation in our DFT code (260 atoms): 35 s on one H200.", "HSE06 single point with a search for lower states in our DFT code (260 atoms): 1,199 s on 32 vCPUs (AMD EPYC).", "HSE06 relaxation in our DFT code (261 atoms): 346 s on 32 vCPUs (AMD EPYC).", "HSE06 relaxation in our DFT code, 3 runs (261 to 521 atoms): 41 to 68 s each on one H100.", "HSE06 single point with a search for lower states in our DFT code (261 atoms): 64 s on one H100.", "HISS single point with a search for lower states in our DFT code (261 atoms): 91 s on one H100.", "HISS single point with a search for lower states in our DFT code (260 atoms): 1,479 s on 32 vCPUs (AMD EPYC).", "TASK single point with a search for lower states in our DFT code (261 atoms): 19 s on one H100.", "TASK single point with a search for lower states in our DFT code (260 atoms): 177 s on 32 vCPUs (AMD EPYC).", "r²SCAN relaxation in our DFT code (260 atoms): 17 s on one H100."]}